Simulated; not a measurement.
{"property": "how strain changes a hop's barrier", "host": "WC-type TaN", "formula": "TaN", "defect": "Pd on a site of Ta paired with a vacancy of Ta", "symbol": "Pd_Ta–v_Ta", "method": "Plane-wave PAW DFT, in a supercell of 96 sites with 5×5×4 k-points, Methfessel–Paxton smearing of 0.2 eV and the defect's own symmetry, at 0 K and without vibrations, dispersion or spin–orbit coupling. The starts are the lowest form and the highest saddle of the lowest path for long-range travel that a search with elastic bands had found in r²SCAN, without strain and with an older build. That path keeps the vacancy within 4.2 Å of the guest. PBEsol relaxed the atoms to 0.005 eV/Å without strain, and to 0.01 at each strain of the series. The saddle, to twice those forces, came from a minimum-mode search on 2×2×2 k-points that tested its curvature and order once but not its ends, and was mostly followed by relaxations across that mode and our own Newton steps along it. r²SCAN and RPBE each moved the atoms again, without strain. Each method has its own lattice and elastic constants, and its cutoff's middle is 510 eV in PBEsol, 570 eV in r²SCAN and 510 eV in RPBE. Each relaxed cell was searched for lower electronic states of that symmetry. A strained one starts from the unstrained structure and magnetic order, so another form may come lower under strain. Dipoles come from the stress less the perfect supercell's, averaged over the defect's own symmetry.", "known_error": "This kind missed its check against measurements. The main methods missed five measured migration volumes, all small and four of them in metals, by 93% of their mean size on average, and one in its sign. PBEsol came within 15% on average of ten activation volumes of diffusion in Cu, Ag, Au and Al, but those are mostly the vacancy's formation. Five interstitials' anisotropies at rest in bcc metals came within 4% on average, though four were measured only as one range. No compound or saddle's anisotropy was checked. The k-mesh suits the barrier and the migration volume, in which its error mostly cancels, but is coarse for each state's own relaxation volume and dipole. ", "definitions": "Strain and stress are positive in tension. The conventional cell's a lies along x and its b in the plane of x and y, and tensors are listed as xx, yy, zz, yz, xz and xy. The elastic dipole is minus the formation energy's slope in the strain, with the atoms' chemical potentials fixed. The relaxation volume is that energy's slope in the pressure, where 1 Å³ is 6.24 meV/GPa. It's the crystal's change of volume at a fixed number of sites. An atom's listed neighbours are only its nearest, and may leave out bonds that are over about a tenth longer. So these volumes and the series leave out the new site that a vacancy's atom may take elsewhere, which its formation volume and enthalpy would include. The barrier is the saddle's energy over the lowest form's, which needn't lie beside it, and leaves out the defect's formation. The migration dipole is the saddle's less the mean over the lowest form's orientations, and a positive migration volume means that pressure raises the barrier. Under biaxial strain the crystal is a film on the named plane with a free face, and under uniaxial stress a bar along the named direction with free sides, both by linear elasticity. Slopes are for the printed orientation under each equivalent plane or direction. The series takes at each sign the one that lowers the energy most, as if the defect could turn, and does so for the form and the saddle separately, so it gives the easiest copy of this hop, which needn't be enough for long-range travel. The barrier's slopes hold only while a strain splits the lowest form's orientations by less than kT.", "notes": ["In this host the slopes under biaxial strain or uniaxial stress may depend on the k-mesh. In three of eight repeats on a finer k-mesh in non-cubic metals, a single defect's slope under biaxial strain or uniaxial stress moved by 12 to 17%, while its volume held.", "Another form lay within 0.15 eV of the lowest, and could fall below it under strain.", "The series changes the barrier by more than the margin at which the search met another saddle on this path. No such rival was strained, so at the larger strains this needn't be the barrier to travel.", "Without strain, one such path runs only within one plane, or any equivalent one, and the search found none as low that spreads further."], "host_crystal": {"space_group": "P-6m2", "a_b_c_Å": {"PBEsol": [2.924, 2.924, 2.871], "r²SCAN": [2.936, 2.936, 2.885], "RPBE": [2.964, 2.964, 2.913]}, "volume_per_atom_Å3": {"PBEsol": 10.63, "r²SCAN": 10.77, "RPBE": 11.08}, "bulk_modulus_GPa": {"PBEsol": 359, "r²SCAN": 356, "RPBE": 319}, "elastic_constants_in_PBEsol_GPa": {"C11": 666, "C12": 216, "C13": 156, "C33": 852, "C44": 254, "C66": 225}}, "lowest_form": {"structure_in_PBEsol": {"point_group_within_0.04_Å": "1", "in_words": "One Pd has 3 N at 2.26 to 2.29 Å and 3 N at 2.46 to 2.48 Å, and lies 0.15 Å from a site of Ta, which in the perfect crystal has 6 neighbours at a mean 2.22 Å. A site of Ta, which in the perfect crystal has 6 neighbours at a mean 2.22 Å, is empty, with 6 N at 2.30 to 2.33 Å from its middle.", "nearest_atoms_Å": ["Pd -1.48 0.00 0.07", "N -1.43 1.82 1.42", "N 0.04 -0.93 1.46", "N -3.05 -0.94 1.44", "N 1.47 1.78 -1.55", "N 0.06 -0.94 -1.62", "N 1.46 1.78 1.40", "N 3.04 -0.92 -1.55", "N 3.04 -0.91 1.40", "N -1.43 1.82 -1.58", "N -3.04 -0.93 -1.59"]}, "Bader_charges_and_volumes_in_PBEsol": "Pd +0.04 e and 14.8 Å³; the perfect host's N -1.57 e and 9.6 Å³; the perfect host's Ta +1.57 e and 11.6 Å³", "elastic_dipole_eV": {"PBEsol": [1.5, -0.1, -21.5, -0.3, -0.6, -0.2], "r²SCAN": [2.0, 1.8, -22.2, -0.3, -0.5, -0.1], "RPBE": [3.1, 2.7, -19.7, -0.3, -0.5, -0.1]}, "relaxation_volume_Å3": {"PBEsol": -2.6, "r²SCAN": -2.3, "RPBE": -1.9}}, "saddle": {"structure_in_PBEsol": {"point_group_within_0.04_Å": "m", "in_words": "One Pd has 3 N at 2.26 to 2.28 Å and 3 N at 2.46 to 2.47 Å, and lies 0.15 Å from a site of Ta, which in the perfect crystal has 6 neighbours at a mean 2.22 Å. One Ta lies between the sites, with 2 N at 1.93 to 1.95 Å. A site of Ta, which in the perfect crystal has 6 neighbours at a mean 2.22 Å, is empty, with 6 N at 2.24 to 2.35 Å from its middle. A second has the same distances.", "nearest_atoms_Å": ["Pd -1.72 0.99 0.11", "Ta 0.70 -0.40 -0.05", "N -0.23 0.13 -1.66", "N -0.23 0.13 1.57", "N 1.32 -2.37 -1.44", "N 2.71 0.04 -1.44", "N 1.33 -2.37 1.39", "N 2.72 0.04 1.39", "N -1.65 2.81 1.49", "N -3.26 0.02 1.49", "N -1.77 -2.44 -1.51", "N -1.77 -2.44 1.46", "N 1.22 2.75 -1.51", "N 1.22 2.75 1.46", "N -1.65 2.80 -1.55", "N -3.25 0.03 -1.55"]}, "change_in_the_cell's_moment_μB": {"PBEsol": 0.0, "r²SCAN": 1.4, "RPBE": 1.2}, "guest's_moment_μB": {"PBEsol": 0.0, "r²SCAN": 0.0, "RPBE": 0.0}, "Bader_charges_and_volumes_in_PBEsol": "Pd +0.01 e and 15.0 Å³; Ta +1.96 e and 12.9 Å³", "elastic_dipole_eV": {"PBEsol": [12.3, 5.5, -18.6, -0.2, 0.4, -6.0], "r²SCAN": [13.1, 7.1, -18.4, -0.2, 0.4, -5.2], "RPBE": [13.9, 8.2, -16.5, -0.3, 0.5, -4.9]}, "relaxation_volume_Å3": {"PBEsol": 0.4, "r²SCAN": 0.8, "RPBE": 1.4}}, "hop": {"largest_moves_between_its_ends": "Ta by (1.3, 2.3, 0.0) Å", "barrier_eV": {"PBEsol": 2.78, "r²SCAN": 2.65, "RPBE": 2.57}, "migration_dipole_eV": {"PBEsol": [11.7, 4.8, 3.0, -0.2, 0.4, -6.0], "r²SCAN": [11.2, 5.2, 3.8, -0.2, 0.4, -5.2], "RPBE": [11.0, 5.3, 3.2, -0.3, 0.5, -4.9]}, "migration_volume_Å3": {"PBEsol": 3.0, "r²SCAN": 3.1, "RPBE": 3.3}, "slopes_of_the_barrier": {"meV_per_%_of_biaxial_strain": {"(0 0 1)": {"PBEsol": -154, "r²SCAN": -151, "RPBE": -152}}, "meV_per_%_of_strain_under_uniaxial_stress": {"[1 0 0], [0 1 0]": {"PBEsol": -99, "r²SCAN": -92, "RPBE": -91}, "[1 1 0]": {"PBEsol": 35, "r²SCAN": 24, "RPBE": 20}}}, "classical_rates_with_an_assumed_prefactor_of_1e13_per_s": {"at_400_°C": {"log10_of_hops_per_s": {"PBEsol": -7.8, "r²SCAN": -6.8, "RPBE": -6.2}, "factor_at_1_GPa_of_pressure": {"PBEsol": 0.72, "r²SCAN": 0.72, "RPBE": 0.7}, "range_of_the_methods_in_decades": 1.6}}}, "agreement_of_the_methods": "Each of the defect's volumes and slopes has 3 methods. Of the 6 that aren't close to zero, they agree on every sign, and their range is a median 18% of the largest size.", "series_in_PBEsol": {"hydrostatic_pressure": {"volume_change_%": [-1.5, 0.0, 1.5], "pressure_GPa": [5.57, 0.0, -5.19], "lowest_form": {"mean_distance_from_Pd_to_its_6_nearest_N_Å": [2.352, 2.369, 2.386], "mean_distance_from_an_empty_site_of_Ta_to_its_neighbours_Å": [2.297, 2.315, 2.334]}, "saddle": {"mean_distance_from_Pd_to_its_6_nearest_N_Å": [2.354, 2.37, 2.387], "mean_distance_from_an_empty_site_of_Ta_to_its_neighbours_less_any_that_has_left_its_site_Å": [2.286, 2.303, 2.32]}, "barrier_eV": [2.883, 2.783, 2.682]}, "biaxial_strain_on_(0 0 1)": {"strain_%": [-2.0, -1.0, 0.0, 1.0, 2.0], "stress_GPa": [-17.87, -8.59, 0.0, 7.93, 15.24], "volume_change_per_unit_strain": 1.63, "lowest_form": {"mean_distance_from_Pd_to_its_6_nearest_N_Å": [2.339, 2.354, 2.369, 2.384, 2.4], "mean_distance_from_an_empty_site_of_Ta_to_its_neighbours_Å": [2.282, 2.298, 2.315, 2.332, 2.35]}, "saddle": {"mean_distance_from_Pd_to_its_6_nearest_N_Å": [2.344, 2.357, 2.37, 2.384, 2.398], "mean_distance_from_an_empty_site_of_Ta_to_its_neighbours_less_any_that_has_left_its_site_Å": [2.274, 2.288, 2.303, 2.317, 2.331]}, "barrier_eV": [3.053, 2.927, 2.783, 2.62, 2.438]}, "uniaxial_stress_along_[1 0 0]_unless_another_is_named": {"strain_%": [-1.0, 0.0, 1.0], "stress_GPa": [-6.01, 0.0, 5.63], "volume_change_per_unit_strain": 0.58, "lowest_form": {"direction": ["[1 1 0]", null, "[1 0 0]"], "mean_distance_from_Pd_to_its_6_nearest_N_Å": [2.363, 2.369, 2.374], "mean_distance_from_an_empty_site_of_Ta_to_its_neighbours_Å": [2.309, 2.315, 2.32]}, "saddle": {"direction": ["[1 1 0]", null, "[1 0 0]"], "mean_distance_from_Pd_to_its_6_nearest_N_Å": [2.364, 2.37, 2.374], "mean_distance_from_an_empty_site_of_Ta_to_its_neighbours_less_any_that_has_left_its_site_Å": [2.296, 2.303, 2.307]}, "barrier_eV": [2.751, 2.783, 2.695]}}, "run_times": ["PBEsol relaxation and search for lower states of the perfect supercell, in the DFT code (96 atoms): 102 s on 32 vCPUs (AMD EPYC).", "PBEsol relaxation and search for lower states, in the DFT code, in which at least one calculation stopped for want of memory (95 atoms): 495 s on 32 vCPUs (Intel Xeon).", "PBEsol relaxation and search for lower states, in the DFT code (95 atoms): 963 s on 32 vCPUs (AMD EPYC).", "PBEsol relaxations and searches for lower states under strain of the perfect supercell, in the DFT code, 4 runs (96 atoms): 244 to 981 s each on 32 vCPUs (AMD EPYC, Intel Xeon).", "PBEsol relaxations and searches for lower states under strain, in the DFT code, in which at least one calculation stopped for want of memory, 3 runs (95 atoms): 784 to 841 s each on 32 vCPUs (AMD EPYC, AMD EPYC 9755).", "PBEsol relaxations and searches for lower states under strain, in the DFT code, 3 runs (95 atoms): 1,632 to 3,601 s each on 32 vCPUs (AMD EPYC).", "PBEsol saddle search, in the DFT code (95 atoms): 613 s on 32 vCPUs (AMD EPYC 9755).", "PBEsol saddle search and search for lower states, in the DFT code (95 atoms): 4,558 s on 32 vCPUs (Intel Xeon).", "PBEsol saddle searches and searches for lower states under strain, in the DFT code, 3 runs (95 atoms): 4,122 to 8,610 s each on 32 vCPUs (AMD EPYC, Intel Xeon).", "PBEsol saddle searches and searches for lower states under strain, in the DFT code, in which at least one calculation stopped for want of memory (95 atoms): 6,161 s on 32 vCPUs (Intel Xeon).", "r²SCAN relaxation and search for lower states of the perfect supercell, in the DFT code (96 atoms): 177 s on 32 vCPUs (AMD EPYC).", "r²SCAN relaxation and search for lower states, in the DFT code, in which at least one calculation stopped for want of memory (95 atoms): 1,206 s on 32 vCPUs (AMD EPYC 9755).", "r²SCAN relaxation and search for lower states, in the DFT code (95 atoms): 2,883 s on 32 vCPUs (AMD EPYC).", "r²SCAN saddle search and search for lower states, in the DFT code (95 atoms): 4,570 s on 32 vCPUs (AMD EPYC 9755).", "RPBE relaxation and search for lower states of the perfect supercell, in the DFT code (96 atoms): 99 s on 32 vCPUs (AMD EPYC).", "RPBE relaxation and search for lower states, in the DFT code, in which at least one calculation stopped for want of memory (95 atoms): 756 s on 32 vCPUs (AMD EPYC 9755).", "RPBE relaxation and search for lower states, in the DFT code (95 atoms): 1,334 s on 32 vCPUs (AMD EPYC).", "RPBE saddle search and search for lower states, in the DFT code (95 atoms): 1,921 s on 32 vCPUs (AMD EPYC)."]}